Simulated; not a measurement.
{"guest": "Ni", "face": "TiSi(210)", "about": "Ni in place of Ti, from the face inwards. That bears on whether it gathers at the face of a growing film of TiSi, or is buried in it. The face was cut from the crystal with a = 6.52, b = 3.63, c = 4.99 Å, with Si and Ti outermost.", "method": "Plane-wave PAW DFT in VASP 6.6.1, with its usual datasets at 450 eV. rev-vdW-DF2 made the structures, from the proposals of the learned potential PET-MAD. RPBE, BEEF-vdW and r²SCAN+rVV10 are single points on those, with all lengths scaled to each one's own lattice. The face is an ideal one, in a small cell with no other defect, and energies are electronic unless they say otherwise. The slab is Ti40Si40, 10.6 Å thick with its lowest 24 atoms held, in a cell of 0.97 nm² by 24 Å. Its k-mesh is 2×2 shifted for structures and 3×4 shifted for energies, which are extrapolated from a Gaussian smearing of 0.2 eV, and have a dipole correction. The slab's runs have no spin, and each state was tested for a magnet from one start in rev-vdW-DF2. Against rev-vdW-DF2's, lengths are +1.0% in RPBE, +0.1% in BEEF-vdW, -0.2% in r²SCAN+rVV10. The guest is counted from ferromagnetic solid Ni, and the atom that it replaces from solid Ti, which needn't be in equilibrium with this compound.", "search": "One Ti atom was replaced in each of 4 of its planes. At each site, PET-MAD relaxed 32 starts up to 1.5 Å off the site, and DFT the lowest one or two that stayed within 2.4 Å of it and left the other atoms on theirs. Any structure in which whole planes of the film had slid was set aside, even if lower, since these values are for the unfaulted film. The guest may be lower between the atoms, on top of the face, or where a neighbour has filled the site, none of which is sought here, and nor is any barrier.", "known_errors": ["Our check against measurements, mostly quoted ones, had only lone atoms in pure metals, with no halogen and only two on a lattice site. It added the interstitials' zero-point energies. For the deepest H's energy against the enthalpy of solution in the bulk, in 14 cases (H), rev-vdW-DF2 was off by a mean 0.11 eV (24% of their mean size), and by 21% in the changes between them, which met our mark. The first figure is 42% in RPBE, 52% in BEEF-vdW and 23% in r²SCAN+rVV10. For the face's state against the deepest, beside the enthalpy of segregation, in 15 cases (C, S, Si and H), rev-vdW-DF2 was off by a mean 0.29 eV (23% of their mean size), and by 56% in the changes between them, which missed our mark. The first figure is 25% in RPBE, 25% in BEEF-vdW and 30% in r²SCAN+rVV10. Those on a lattice site were off by 0.70 eV (50%) and 0.75 eV (79%), against measurements that we had marked beforehand as weak.", "In random samples, the differences between a case's states and tops moved by a mean 0.01 eV (1% of their mean size) and at most 0.10 eV, in 174 cases, with two more k-points each way in rev-vdW-DF2. Lone atoms' formation energies then moved by a mean 0.01 eV (1% of their mean size) and at most 0.14 eV, in 171 cases. The Bader charges' grid wasn't tested.", "Our DFT code, a second code with its own datasets, differed on the energies between states and tops by a mean 0.02 eV (1% of their mean size) and at most 0.14 eV, in 122 cases, and in r²SCAN+rVV10 by a mean 0.02 eV (1% of their mean size) and at most 0.15 eV, in 122 cases. It didn't repeat the formation energies.", "On lattice sites, a larger slab moved those differences in rev-vdW-DF2 by a mean 0.11 eV (13% of their mean size) and at most 0.53 eV, in 18 cases, and the formation energies by a mean 0.09 eV (5% of their mean size) and at most 0.59 eV, in 20 cases.", "Between the atoms, a larger slab moved those differences in rev-vdW-DF2 by a mean 0.08 eV (4% of their mean size) and at most 0.37 eV, in 9 cases, and the formation energies by a mean 0.05 eV (4% of their mean size) and at most 0.20 eV, in 9 cases.", "With three times the starts, on the same potential, 1 of 119 states and 1 of 15 tops were new or over 0.05 eV lower."], "sites": [{"site_under_the_outermost_atoms_Å": 0.4, "the_guest_lies": "in the site", "formation_energy_eV": {"rev-vdW-DF2": 0.82, "RPBE": 0.8, "BEEF-vdW": 0.79, "r²SCAN+rVV10": 1.03, "range": "0.24 eV, 28% of their mean size", "signs": "agree"}, "energy_over_that_at_5.1_Å_eV": {"rev-vdW-DF2": -1.33, "RPBE": -1.25, "BEEF-vdW": -1.31, "r²SCAN+rVV10": -1.39, "range": "0.14 eV, 11% of their mean size", "signs": "agree"}, "in_rev-vdW-DF2": {"move_off_the_site_Å": 0.29, "height_over_the_clean_face's_outermost_atoms_Å": -0.68, "nearest_neighbours_Å": {"Si": [2.26, 2.41, 2.55, 2.56, 2.57], "Ti": [2.83]}, "bader_charge_e": -0.33, "largest_move_of_a_film_atom_Å": 0.17, "it_and_its_neighbours_Å": "Ni 0.00 0.00 -0.68; Si 0.98 -0.83 -2.54; Si -1.47 1.91 -0.68; Si -1.45 -1.99 -0.02; Si 2.26 1.04 -0.07; Si 0.78 -2.44 -0.66; Ti -0.68 1.08 -3.21"}}, {"site_under_the_outermost_atoms_Å": 0.8, "the_guest_lies": "in the site", "formation_energy_eV": {"rev-vdW-DF2": 1.45, "RPBE": 1.39, "BEEF-vdW": 1.38, "r²SCAN+rVV10": 1.69, "range": "0.31 eV, 21% of their mean size", "signs": "agree"}, "energy_over_that_at_5.1_Å_eV": {"rev-vdW-DF2": -0.7, "RPBE": -0.66, "BEEF-vdW": -0.71, "r²SCAN+rVV10": -0.73, "range": "0.07 eV, 10% of their mean size", "signs": "agree"}, "in_rev-vdW-DF2": {"move_off_the_site_Å": 0.23, "height_over_the_clean_face's_outermost_atoms_Å": -1.06, "nearest_neighbours_Å": {"Si": [2.29, 2.5, 2.55, 2.56, 2.56]}, "bader_charge_e": -0.24, "largest_move_of_a_film_atom_Å": 0.13, "it_and_its_neighbours_Å": "Ni 0.00 0.00 -1.06; Si 0.19 -0.10 -3.34; Si -0.52 2.23 -0.04; Si -2.22 -1.21 -0.72; Si -2.02 0.38 -2.57; Si 2.54 -0.10 -0.75"}}, {"site_under_the_outermost_atoms_Å": 3.1, "the_guest_lies": "in the site", "formation_energy_eV": {"rev-vdW-DF2": 2.1, "RPBE": 2.0, "BEEF-vdW": 2.06, "r²SCAN+rVV10": 2.38, "range": "0.38 eV, 18% of their mean size", "signs": "agree"}, "energy_over_that_at_5.1_Å_eV": {"rev-vdW-DF2": -0.05, "RPBE": -0.05, "BEEF-vdW": -0.03, "r²SCAN+rVV10": -0.04, "range": "0.02 eV, of values near zero", "signs": "too near zero to tell"}, "in_rev-vdW-DF2": {"move_off_the_site_Å": 0.47, "height_over_the_clean_face's_outermost_atoms_Å": -2.69, "nearest_neighbours_Å": {"Si": [2.46, 2.49, 2.49, 2.54, 2.57, 2.96], "Ti": [2.68]}, "bader_charge_e": -0.26, "largest_move_of_a_film_atom_Å": 0.15, "it_and_its_neighbours_Å": "Ni 0.00 0.00 -2.69; Si 0.23 -1.13 -0.53; Si -2.13 -1.11 -3.33; Si 1.62 -1.88 -2.56; Si 2.43 0.18 -3.39; Si -0.59 2.50 -2.58; Ti -0.37 1.31 -0.39; Si 0.17 0.12 -5.65"}}, {"site_under_the_outermost_atoms_Å": 5.1, "the_guest_lies": "in the site", "formation_energy_eV": {"rev-vdW-DF2": 2.15, "RPBE": 2.06, "BEEF-vdW": 2.09, "r²SCAN+rVV10": 2.42, "range": "0.36 eV, 17% of their mean size", "signs": "agree"}, "in_rev-vdW-DF2": {"move_off_the_site_Å": 0.03, "height_over_the_clean_face's_outermost_atoms_Å": -5.13, "nearest_neighbours_Å": {"Si": [2.46, 2.47, 2.5, 2.51, 2.52, 2.75, 2.75]}, "bader_charge_e": -0.16, "largest_move_of_a_film_atom_Å": 0.12, "it_and_its_neighbours_Å": "Ni 0.00 0.00 -5.13; Si -1.56 1.80 -5.73; Si -0.14 -0.12 -2.67; Si 2.27 1.04 -5.01; Si -1.49 -2.01 -4.95; Si 0.87 -0.82 -7.34; Si 0.69 -2.59 -5.74; Si 0.80 1.96 -3.38"}}], "run_times": ["rev-vdW-DF2 single points on a crystal at several volumes in VASP, 3 runs (1 to 8 atoms): 356 to 549 s each on 16 vCPUs (AMD EPYC, Intel Xeon).", "RPBE single points on a crystal at several volumes in VASP, 3 runs (1 to 8 atoms): 41 to 211 s each on 16 vCPUs (AMD EPYC, Intel Xeon).", "BEEF-vdW single points on a crystal at several volumes in VASP, 3 runs (1 to 8 atoms): 380 to 566 s each on 16 vCPUs (AMD EPYC, Intel Xeon).", "r²SCAN+rVV10 single points on a crystal at several volumes in VASP, 3 runs (1 to 8 atoms): 106 to 863 s each on 16 vCPUs (AMD EPYC).", "a search with the learned potential PET-MAD, 5 runs (80 atoms): 40 to 83 s each on 16 vCPUs (AMD EPYC, Intel Xeon).", "rev-vdW-DF2 relaxation of a slab in VASP, with the learned potential PET-MAD choosing the steps, 7 runs (80 atoms): 752 to 4,481 s each on 16 vCPUs (AMD EPYC, Intel Xeon).", "rev-vdW-DF2 single point on a slab in VASP, with Bader's charges by critic2, 5 runs (80 atoms): 3,563 to 5,715 s each on 16 vCPUs (AMD EPYC).", "RPBE, BEEF-vdW and r²SCAN+rVV10 single points on a slab in VASP, 5 runs (80 atoms): 6,242 to 12,923 s each on 16 vCPUs (AMD EPYC, Intel Xeon).", "rev-vdW-DF2 test for spin in VASP, 5 runs (80 atoms): 1,394 to 8,796 s each on 16 vCPUs (AMD EPYC, Intel Xeon)."]}